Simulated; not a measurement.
{"material": "amorphous Hf₄₆Zr₂₉Ba₂₅ oxide", "nominal_atomic_percent": {"Ba": 9.09, "Hf": 16.73, "O": 63.64, "Zr": 10.55}, "how_its_cells_were_made": "The learned potential PET-MAD-S 1.6 cooled 6 melts of about 100 atoms (starting temperature 4500 K) at 99 K/ps, with its pressure corrected to DFT's, to 45% of their starting temperature, and then to 300 K in a few ps. VASP, in r²SCAN+rVV10 without spin, then relaxed each glass's atoms and volume at 0 K. Springs kept the hot anions from pairing. So fast a quench leaves more disorder than a real glass has, and the composition may really crystallise or unmix.", "cell": "Number 2 of 6. One cell's values scatter about the glass's.", "atoms_in_the_cell": {"Ba": 9, "Hf": 17, "O": 63, "Zr": 10}, "structure": {"method": "A learned potential's quench, last relaxed in r²SCAN+rVV10 by our DFT code.", "cubic_cell_side_angstrom": 11.549, "positions_angstrom": {"Ba": [[5.2, 1.83, 0.66], [2.11, 5.49, 5.56], [3.19, 4.72, 1.61], [5.02, 7.23, 11.36], [6.98, 6.78, 7.83], [3.14, 1.36, 7.8], [8.11, 9.96, 6.93], [10.03, 3.79, 1.82], [7.39, 1.98, 7.56]], "Hf": [[2.56, 8.52, 3.13], [11.32, 7.06, 7.98], [2.58, 1.94, 3.57], [10.99, 0.84, 8.57], [10.74, 8.39, 5.13], [9.44, 5.47, 5.09], [1.39, 7.32, 11.24], [9.57, 6.71, 10.84], [2.86, 10.59, 0.36], [8.18, 8.05, 2.35], [7.24, 4.45, 10.66], [7.31, 9.7, 10.63], [11.02, 0.09, 5.34], [10.94, 9.89, 10.94], [1.22, 9.77, 7.41], [1.87, 4.32, 9.4], [5.41, 1.11, 4.53]], "O": [[9.47, 6.42, 8.74], [4.43, 5.55, 3.72], [0.78, 0.44, 7.02], [11.39, 7.81, 9.99], [10.18, 0.18, 10.34], [7.51, 6.47, 10.64], [10.72, 5.54, 3.55], [2.74, 8.83, 11.08], [0.84, 2.22, 9.34], [8.87, 7.29, 5.54], [9.13, 8.86, 10.67], [0.97, 0.77, 3.98], [3.06, 0.53, 10.54], [6.92, 6.97, 3.29], [6.28, 2.68, 5.42], [6.13, 8.7, 9.5], [0.86, 7.73, 3.93], [5.85, 11.51, 6.23], [9.45, 4.17, 6.64], [0.1, 1.91, 1.16], [2.87, 4.03, 7.82], [2.02, 10.2, 2.28], [2.05, 7.09, 1.73], [0.89, 11.18, 0.15], [9.55, 2.31, 9.1], [7.71, 9.92, 3.04], [0.11, 5.01, 8.68], [6.03, 5.67, 5.67], [9.77, 0.63, 6.93], [2.59, 1.23, 1.63], [7.67, 11.26, 9.36], [10.67, 8.81, 7.26], [1.6, 7.83, 7.73], [6.5, 0.59, 2.88], [7.44, 11.28, 0.44], [0.05, 8.6, 0.83], [4.8, 10.73, 0.76], [0.69, 9.91, 5.45], [11.23, 6.4, 6.07], [6.83, 8.72, 0.92], [2.54, 5.97, 10.34], [9.29, 4.57, 10.83], [0.34, 10.48, 9.11], [5.92, 8.56, 5.99], [4.61, 10.67, 3.98], [10.08, 0.79, 3.49], [10.1, 10.79, 1.31], [4.68, 2.68, 3.24], [3.49, 8.23, 4.96], [1.89, 3.71, 3.67], [5.63, 4.57, 0.26], [6.92, 2.4, 10.32], [4.58, 8.36, 2.58], [3.52, 1.3, 5.23], [8.07, 4.45, 3.91], [11.54, 5.93, 0.42], [7.51, 4.42, 8.67], [9.74, 10.17, 5.07], [9.28, 6.74, 1.3], [2.6, 3.33, 11.04], [10.0, 8.29, 3.21], [3.15, 10.31, 7.3], [8.55, 1.88, 1.12]], "Zr": [[5.32, 7.21, 4.44], [8.54, 0.19, 2.3], [4.51, 9.94, 5.9], [1.52, 1.69, 11.24], [0.23, 0.17, 2.12], [11.31, 7.03, 2.25], [9.67, 4.3, 8.61], [6.11, 4.28, 4.25], [5.77, 10.1, 2.33], [8.41, 1.13, 10.75]]}}, "density": {"method": "The volume that VASP's r²SCAN+rVV10 gave after the learned potential's quench.", "known_error": "It was 4% from the measured density (root mean square) in 45 oxide glasses and dense films.", "g_per_cm3": 6.67}, "thermal_conductivity": {"method": "Calculated by the harmonic theory of Allen and Feldman, in r²SCAN+rVV10 without spin, by our plane-wave PAW DFT code. That relaxed the cell's atoms again at its volume, to 0.003 eV/Å, and found its force constants by perturbation theory, at 500 eV and Γ. They were interpolated to 4×4×4 wavevectors, with the long-ranged forces of the Born charges. A mode's diffusivity sums its couplings to the others by the heat flux, and we gave that sum's delta function a Gaussian's standard deviation of 1 meV, which is four spacings of the lower half of the modes. The modes have Bose–Einstein statistics, and the structure is frozen at every temperature. Anharmonicity, the long free paths of sound waves, any electrons' heat and a film's interfaces are left out.", "known_error": "It usually reads low, and it failed its check on films. For about 55 bulk oxide glasses at room temperature, it gave a median 0.8 of the measured value, and 0.65 to 1.1 for eight in ten. About a quarter of those were measured as diffusivities, which we multiplied by our own heat capacities. For 19 oxide and nitride films the median was 0.8 too, but that range was 0.5 to 1.6, and it predicted the changes between one laboratory's films no better than assuming none. In–Zn and In–Ga–Zn oxides read 0.45 to 0.75, and no oxide of Hf or Zr could be checked. Other temperatures are nearly unchecked, and the cold values can be much lower still, as Si₃N₄'s was at 100 K.", "at_300_k_w_per_m_k": 0.588, "along_x_y_and_z_at_300_k_w_per_m_k": [0.535, 0.674, 0.555], "by_temperature_w_per_m_k": {"100 K": 0.314, "150 K": 0.417, "200 K": 0.494, "250 K": 0.549, "300 K": 0.588, "400 K": 0.636, "500 K": 0.663, "600 K": 0.679}}, "dielectric_response": {"method": "Perturbation theory in r²SCAN+rVV10 by our DFT code, on a shifted 2×2×2 mesh, with the ions' part from the harmonic modes at Γ. One soft mode can dominate that part in a cell.", "known_error": "These weren't themselves checked against measurements. In 356 oxide cells both constants were a median 2% above those of a method in VASP, whose static constant erred by about 25% against measured oxides. That one was 1.6 to 1.8 times too high for five of nine films with much La or Zr, and only 0.4 to 0.6 of the four highest measured constants, those of Nb₂O₅, SrTa₂O₆, LaLuO₃ and a bismuth borate.", "electronic_dielectric_constant": 3.78, "static_dielectric_constant": 15.2, "mean_born_charges_e": {"Ba": 2.82, "Hf": 4.55, "O": -2.37, "Zr": 4.65}}, "run_times": ["r²SCAN+rVV10 relaxation, perturbation theory with a field and Allen–Feldman sums in our DFT code (99 atoms): 811 s on 16 vCPUs (AMD EPYC)."]}